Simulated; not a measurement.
{"formula": "Mg2Ta2FeCoIr2", "space_group": "P-4m2", "property": "Mössbauer parameters", "of": {"nucleus": "193Ir"}, "method": {"name": "r²SCAN", "program": "dft", "known_error": "These runs use the DFT code's usual PAW data, as the ground state did."}, "notes": ["The hyperfine field rests on the calculated magnetic order, leaves out its orbital and dipolar parts, which can be as large, and isn't given as a value. It has hardly been tested at this nucleus, and may be several times off.", "Spin–orbit coupling is left out, which can move the gradients at and beside Ta and Ir. In our tests it moved some heavy elements' by next to nothing, and Bi's in Bi₂Se₃ by over half.", "The gradients are those of the magnetic state, whose order, uneven filling of the orbitals or slight distortion can give a site a gradient or an asymmetry that the structure's symmetry forbids.", "The remaining notes are on the crystal's structure and ground state.", "r²SCAN puts the magnetic metals Cr, Fe and Co too low in energy beside many of their compounds, so one that has been made can seem unstable, most of all where that element is among its competing phases.", "r²SCAN can give a metal moments that are too large, or that the real one lacks, and can choose the wrong order."], "caution": "Some of these results are doubtful; see the notes after them.", "values": {"sites": {"Ir1": {"isomer_shift_mm_per_s": 1.71, "quadrupole_splitting_mm_per_s": null, "contact_hyperfine_field_T": null}, "Ir2": {"isomer_shift_mm_per_s": 1.56, "quadrupole_splitting_mm_per_s": -0.41, "Vzz_1e21_V_per_m2": -2.69, "asymmetry": 0, "Vzz_axis": "along c", "contact_hyperfine_field_T": null}}, "mean_isomer_shift_mm_per_s": 1.63}, "structure": {"cell": {"a": 4.369, "c": 6.175}, "sites": [["Mg", "2g", 0, 0.5, 0.2521], ["Ta", "2g", 0, 0.5, 0.7529], ["Fe", "1a", 0, 0, 0], ["Co", "1c", 0.5, 0.5, 0.5], ["Ir", "1b", 0.5, 0.5, 0], ["Ir", "1d", 0, 0, 0.5]], "relaxed_in": "r²SCAN", "starting_structure": "a calculated one from the Open Quantum Materials Database"}, "ground_state": {"method": "r²SCAN", "program": "dft", "energy_above_hull_meV_per_atom": 63, "magnetic_order": "ferrimagnetic", "kind_of_order_is_decided_in_this_method": false}, "notes_on_the_results": {"notes": ["The parameters are for atoms at rest. Velocities are for the γ ray of 73 keV. The splitting has the sign of eQVzz, for the ground level's tabulated quadrupole moment Q of +751 mb (Stone, IAEA, INDC(NDS)-0833, 2021). A site's number counts its element's sites in the structure's order.", "At Ir1 the calculation gives a quadrupole splitting of +0.02 mm/s, from Vzz = +0.119 along c and η = 0 (a coarser mesh of k-points changes it by 0.03 mm/s), with Vzz in 10²¹ V/m². The mesh changes the quadrupole splitting by more than its size, so it isn't given as a value.", "At Ir1 the calculation gives a contact hyperfine field of size 4.2 T.", "At Ir2, a coarser mesh of k-points changes the quadrupole splitting by 0.03 mm/s.", "At Ir2 the calculation gives a contact hyperfine field of size 35.2 T.", "By Löwdin's projections in the DFT code, Ir1's d orbitals hold 8.13 electrons, and dxy + dx²−y² − (dxz + dyz)/2 − dz² is −0.02, with z along the axis of Vzz; Ir2's d orbitals hold 8.17 electrons, and dxy + dx²−y² − (dxz + dyz)/2 − dz² is +0.01, with z along the axis of Vzz. These counts move charge from anions to cations, so they compare only between sites with like neighbours, and to about 0.03 electron. A positive imbalance makes Vzz more positive, but uneven p orbitals, which aren't counted, often outweigh it.", "The isomer shift is against Ir metal, from the density at the nucleus by a straight line that is fitted to the measured shifts of 7 sites. So few sites make the known error itself unsure, and five of them are complex ions, which we calculated in salts of our own choice."]}, "run_times": {"this_property": ["r²SCAN single point with electric field gradients (8 atoms, 3,380 k-points, spin-polarised): 58 s on 16 vCPUs (Intel Xeon).", "r²SCAN single point with electric field gradients on a coarser k-mesh as a check (8 atoms, 1,694 k-points, spin-polarised): 3.0 min on 4 vCPUs (Intel Xeon).", "r²SCAN single point (8 atoms, 720 k-points, spin-polarised): 2.8 min on 4 vCPUs (AMD EPYC).", "Together these used 39 vCPU-minutes."]}}